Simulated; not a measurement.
{"formula": "K3NaCd2F9", "space_group": "P-3m1", "property": "band gap", "method": {"name": "HSE06, without phonons or spin–orbit coupling", "program": "dft", "known_error": "In our tests HSE06 and r²SCAN disagreed on which magnets are half-metals, as on Co₂MnSi and Co₂FeSi, and we have no test of one spin's gap against measurement."}, "notes": ["HSE06 exaggerates a metal's splitting of the spins, and can make a half-metal of one that really has no such gap, or no moments.", "The calculation keeps the crystal's symmetry, so it could miss a gap that needs orbitals or charges to order, or atoms to pair.", "The remaining notes are on the crystal's structure and ground state.", "Without a U, r²SCAN can turn an insulating oxide or halide with moments into a metal.", "r²SCAN can give a metal moments that are too large, or that the real one lacks, and can choose the wrong order."], "caution": "The crystal's structure or ground state is in some doubt; see the notes after the results.", "structure": {"cell": {"a": 6.089, "c": 7.518}, "sites": [["K", "1a", 0, 0, 0], ["K", "2d", "1/3", "2/3", 0.3594], ["Na", "1b", 0, 0, 0.5], ["Cd", "2d", "1/3", "2/3", 0.8318], ["F", "3e", 0.5, 0, 0], ["F", "6i", 0.1678, 0.8322, 0.6718]], "relaxed_in": "r²SCAN", "starting_structure": "a calculated one from the Alexandria database"}, "values": {"band_gap_eV": 0.0, "gap_of_one_spin_eV": 6.74, "sizes_of_the_largest_moments_within_atomic_spheres_μB": {"Cd": 0.12, "F": 0.11}}, "ground_state": {"method": "r²SCAN", "program": "dft", "energy_above_hull_meV_per_atom": 18, "band_gap_eV": 0.0, "magnetic_order": "ferromagnetic", "kind_of_order_is_decided_in_this_method": false}, "notes_on_the_results": {"notes": ["It is a half-metal in HSE06: the majority spin has a gap of 6.74 eV, with the Fermi level about 0.8 eV above the gap's lower edge.", "In r²SCAN it is a half-metal too.", "The remaining notes are on the crystal's structure and ground state.", "The magnetic order is undecided, since a rougher run with opposed spins, which are slight within the atomic spheres, ended near or below parallel spins and wasn't followed up.", "The ground state's Fermi level lies about 0.2 eV below a gap of about 5.0 eV, with 1 hole between them for every 15 atoms."]}, "run_times": {"this_property": ["HSE06 single point with band energies (15 atoms, 100 k-points, bands at 5 k-points, spin-polarised): 3.9 min on 16 vCPUs (Intel Xeon)."]}}